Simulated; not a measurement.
{"formula": "LaFeF6", "space_group": "Fm-3m", "property": "band gap", "method": {"name": "HSE06, without phonons or spin–orbit coupling", "program": "dft", "known_error": "In our tests on 44 magnetic insulators of 3d metals, HSE06 missed the measured gap, mostly an edge of absorption, by 0.7 eV on average, and was usually too wide."}, "notes": ["Whether the gap is direct is judged in the zone of the magnetic cell, which is twice as large as the crystal's primitive cell and folds its bands.", "Excitations within a partly filled d shell can absorb light far below this gap.", "The remaining notes are on the crystal's structure and ground state.", "r²SCAN+U can choose the wrong magnetic order, or give one to a crystal that really has none."], "values": {"band_gap_eV": 5.49, "gap_type": "direct", "least_direct_gap_eV": 5.49, "sizes_of_the_largest_moments_within_atomic_spheres_μB": {"Fe": 4.15}}, "structure": {"cell": {"a": 8.541}, "sites": [["La", "4a", 0, 0, 0], ["Fe", "4b", 0.5, 0.5, 0.5], ["F", "24e", 0.2731, 0, 0]], "relaxed_in": "r²SCAN+U (U = 2.5 eV on Fe)", "starting_structure": "a calculated one from the Alexandria database"}, "ground_state": {"method": "r²SCAN+U", "program": "dft", "energy_above_hull_meV_per_atom": 99, "band_gap_eV": 4.16, "magnetic_order": "antiferromagnetic"}, "run_times": {"this_property": ["HSE06 single point with band energies (16 atoms, 25 k-points, bands at 3 k-points, spin-polarised): 23 s on 16 vCPUs (AMD EPYC)."]}}